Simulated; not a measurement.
{"material": "amorphous SiO₂/largely crystalline HfO₂ with an oxide layer of 50% Ga and 50% Sc", "family": "dipole layers between amorphous silica and largely crystalline hafnia", "design": {"dopant": "Ga", "codopant": "Sc", "share": 50}, "added_cations_1e14_per_cm2": {"Ga": 3.63, "Sc": 3.63}, "method": "Learned potentials made this structure. NEP89 quenched the two films, and PET-MAD relaxed them, and then, with every mass set to 25 u, melted the middle of the stack at 5000 K, held it at 3200 K for 4.5 ps, cooled it to 1400 K in 9 ps and then to 100 K, and relaxed it. r²SCAN at 500 eV (PAW, Γ point, dipole correction) then relaxed it for up to 12 steps, towards 0.12 eV/Å. Atoms tagged 0 stayed where the potentials put them, and those tagged 2 moved as one body. The undoped stacks' and crystalline oxides' values were calculated beforehand in the DFT code, with the same PAW files. A threshold shift is the vacuum step of a blank, which is the same stack with a layer of HfO₂, less this stack's.", "check_against_measurements": "This method missed its check: for six elements, differences between mean shifts were 0.32 V off, where 0.25 was allowed and predicting no change gives 0.44. That supports a large change's direction, and not its size. The other quantities are unchecked. No measured shift was compared for Ga. Measured with Sc alone, in other stacks: −0.05 V for a whole film of its oxide, with fixed charge taken out (Adachi et al., ECS Transactions 11(4), 157, 2007).", "limits": "There is no silicon channel, gate metal or fixed charge, and the layer was put at the interface by hand. The potentials have no explicit long-range electrostatics. PET-MAD's energies favour large dipoles more than r²SCAN's do, so it probably exaggerates differences between layers. The slab's free faces can set its gap. The melt's height is fixed by an assumed volume for each oxide, which the added thickness mostly repeats.", "note": "This is one small glass. Its step scatters from glass to glass by 0.6 to 1.2 V, depending on the layer, so only the mean of many is a prediction. A state's shares are as the DFT code divides it among the atoms, and another division would give other shares.", "zero_of_the_shifts": "The blank only adds HfO₂ to HfO₂, which should shift nothing, yet its vacuum step lies 0.26 ± 0.05 V from that of the stack with no layer, for an unknown cause. So the zero of these shifts is unsure by about that much, and those from the blank were mostly more negative than the measured ones. This layer's mean shift is negative from the blank and positive from the stack with no layer, so the calculation doesn't show which way it moves a threshold.", "threshold_shift_of_all_cells_V": {"mean": -0.052, "standard_error": 0.061, "cells": 126, "mean_from_the_stack_with_no_layer": 0.207}, "r2SCAN": {"vacuum_step_hafnia_less_silica_eV": -1.874, "slab_gap_eV": 4.49, "highest_filled_state_shares": {"O": 0.95, "Si": 0.0, "Hf": 0.04, "Sc": 0.0, "Ga": 0.0}, "lowest_empty_state_shares": {"O": 0.4, "Si": 0.0, "Hf": 0.59, "Sc": 0.0, "Ga": 0.0}, "threshold_shift_V": 1.126, "largest_force_left_eV_per_angstrom": 0.104, "dopants": {"Ga": {"effective_coordination_number": 4.19, "oxygen_bond_angstrom": 1.882, "share_of_its_oxygens_on_Si": 0.29, "share_of_its_oxygens_on_Hf": 0.65}, "Sc": {"effective_coordination_number": 4.38, "oxygen_bond_angstrom": 2.039, "share_of_its_oxygens_on_Si": 0.56, "share_of_its_oxygens_on_Hf": 0.5}}, "Si_O_Si_bridges": 41, "oxygens_on_one_Si": 14, "O_O_bonds": 0}, "structure_from_the_learned_potentials": {"cell_angstrom": [10.5, 10.5, 28.0], "elements": "O Si Si O Si Si O O O O O O O O Si Si O Si O O Si O Si O O O O O O O O O Si Si Si Si O Si O O O O O O O O O Si Si Si O O Si O Si Si Si O O Si O Si O O O O O O O O Si O O O O Hf O Hf Hf O O Hf O O Hf O O O O O O O O O Hf O O O O Hf Hf O Hf Hf Hf O O Hf O Hf O O Hf Hf Hf O Hf O Hf Hf O Hf O O O O O O O O O O O O Hf O O Hf O O Hf Hf O O O O O O Sc O Ga O Sc Ga O O O Sc Ga Ga O O O Sc", "tags": "00111101010010011110101010000111100000111001111110000100010111100000100121211221211121122222111212121221122221222221121211111112212111122221121211111111111111111111", "positions_angstrom": [[3.792, 8.636, 7.423], [7.759, 6.128, 5.69], [9.72, 1.174, 9.223], [6.255, 9.197, 12.03], [10.415, 8.802, 8.662], [1.494, 10.284, 10.593], [2.529, 9.743, 5.494], [4.096, 5.049, 9.609], [0.84, 8.974, 7.297], [9.652, 7.367, 8.764], [9.82, 1.981, 7.825], [0.315, 0.647, 5.806], [0.97, 8.911, 9.9], [5.934, 2.507, 5.399], [5.158, 8.145, 8.164], [6.87, 0.24, 11.554], [3.717, 9.983, 17.037], [3.129, 1.344, 8.834], [6.145, 1.311, 12.498], [5.305, 6.587, 7.782], [1.307, 9.012, 13.46], [7.894, 6.068, 7.301], [7.269, 5.438, 12.436], [7.062, 10.428, 5.354], [6.475, 3.04, 9.445], [6.581, 5.103, 5.242], [7.075, 1.338, 7.552], [5.059, 8.904, 5.116], [7.426, 7.683, 5.281], [5.336, 8.273, 9.755], [4.424, 7.275, 12.023], [6.436, 0.47, 9.993], [7.898, 3.543, 10.075], [0.003, 4.905, 5.829], [1.467, 10.311, 6.579], [2.9, 5.617, 5.623], [6.392, 8.9, 7.422], [5.436, 4.038, 5.707], [4.072, 3.34, 11.705], [6.868, 6.647, 11.407], [8.777, 2.179, 10.095], [0.161, 3.307, 5.676], [8.515, 2.015, 5.503], [7.594, 4.075, 11.589], [1.402, 10.034, 12.188], [0.538, 1.028, 10.161], [2.784, 2.815, 9.435], [5.864, 2.626, 16.206], [6.113, 1.56, 8.819], [7.073, 1.446, 5.933], [10.377, 5.223, 7.428], [4.625, 1.343, 8.131], [3.629, 8.592, 5.787], [8.668, 4.81, 9.402], [6.535, 8.962, 5.783], [9.963, 1.967, 6.205], [4.356, 5.309, 8.047], [1.947, 4.829, 11.138], [9.2, 5.596, 5.108], [3.211, 3.993, 10.513], [2.969, 0.238, 10.052], [5.696, 7.792, 11.258], [9.395, 10.096, 8.814], [1.372, 5.433, 5.155], [4.016, 4.548, 5.036], [2.956, 5.472, 7.248], [5.168, 4.098, 7.322], [2.117, 0.875, 7.652], [2.069, 7.609, 13.2], [3.246, 7.139, 5.215], [9.157, 5.873, 8.281], [8.414, 0.102, 11.956], [4.227, 7.494, 22.964], [0.565, 5.458, 14.031], [0.73, 10.308, 22.919], [5.705, 0.087, 18.716], [4.221, 6.379, 18.862], [0.729, 3.689, 21.429], [4.23, 8.94, 21.442], [9.026, 6.838, 18.4], [5.981, 5.104, 20.948], [3.363, 0.468, 15.408], [7.721, 9.605, 19.171], [9.808, 4.269, 16.859], [4.228, 3.688, 21.431], [3.549, 6.887, 15.952], [6.122, 4.872, 13.485], [5.981, 10.353, 20.958], [0.728, 5.054, 22.904], [7.726, 10.308, 22.919], [7.731, 5.055, 22.904], [2.479, 5.102, 20.948], [2.375, 8.174, 17.946], [6.041, 1.514, 17.362], [2.518, 10.056, 18.839], [7.726, 2.25, 22.96], [9.585, 9.254, 17.306], [7.726, 7.495, 22.963], [9.859, 1.491, 14.777], [5.978, 6.35, 22.534], [7.831, 8.131, 17.36], [4.227, 2.248, 22.962], [0.729, 8.942, 21.445], [0.421, 7.723, 17.856], [9.094, 2.55, 16.176], [2.479, 2.574, 21.147], [9.479, 7.827, 21.153], [7.729, 8.941, 21.443], [9.477, 10.354, 20.963], [5.78, 4.949, 18.667], [5.978, 7.827, 21.151], [2.478, 10.355, 20.96], [9.478, 6.349, 22.534], [9.477, 1.107, 22.543], [2.478, 6.35, 22.534], [1.099, 1.005, 18.591], [9.658, 4.876, 18.763], [0.729, 2.25, 22.959], [9.63, 0.104, 18.842], [5.978, 1.103, 22.541], [10.232, 8.583, 13.749], [2.057, 5.544, 15.665], [4.369, 9.1, 19.346], [3.839, 1.169, 18.986], [2.534, 1.957, 16.483], [6.043, 9.119, 17.311], [8.904, 1.61, 17.868], [9.478, 2.575, 21.149], [4.233, 10.306, 22.916], [8.438, 7.086, 15.747], [4.23, 5.054, 22.905], [2.409, 4.558, 17.374], [0.63, 9.161, 19.389], [0.774, 3.618, 19.32], [4.384, 7.873, 17.482], [9.479, 5.102, 20.947], [5.977, 2.575, 21.148], [7.727, 3.689, 21.43], [2.479, 7.828, 21.152], [4.069, 3.852, 19.297], [2.45, 2.614, 18.327], [2.478, 1.105, 22.542], [4.856, 2.1, 14.998], [0.729, 7.494, 22.963], [7.68, 4.238, 19.175], [6.336, 6.55, 17.403], [5.981, 7.408, 14.552], [4.429, 9.548, 14.301], [5.352, 2.978, 13.076], [3.178, 5.31, 13.983], [1.855, 5.667, 12.711], [7.287, 3.031, 15.482], [6.891, 5.839, 15.247], [6.193, 9.225, 14.103], [1.818, 9.926, 14.693], [0.675, 6.964, 16.026], [5.483, 4.079, 16.855], [9.151, 10.445, 13.786], [9.821, 6.826, 14.489], [2.608, 5.472, 19.073], [7.64, 9.893, 14.856], [0.869, 6.152, 18.992], [8.365, 5.922, 13.529], [4.036, 7.308, 13.929]]}, "structure_after_r2SCAN": {"cell_angstrom": [10.5, 10.5, 28.0], "elements": "O Si Si O Si Si O O O O O O O O Si Si O Si O O Si O Si O O O O O O O O O Si Si Si Si O Si O O O O O O O O O Si Si Si O O Si O Si Si Si O O Si O Si O O O O O O O O Si O O O O Hf O Hf Hf O O Hf O O Hf O O O O O O O O O Hf O O O O Hf Hf O Hf Hf Hf O O Hf O Hf O O Hf Hf Hf O Hf O Hf Hf O Hf O O O O O O O O O O O O Hf O O Hf O O Hf Hf O O O O O O Sc O Ga O Sc Ga O O O Sc Ga Ga O O O Sc", "tags": "00111101010010011110101010000111100000111001111110000100010111100000100121211221211121122222111212121221122221222221121211111112212111122221121211111111111111111111", "positions_angstrom": [[3.792, 8.636, 7.423], [7.759, 6.128, 5.69], [9.695, 1.175, 9.213], [6.151, 9.186, 12.014], [10.415, 8.805, 8.658], [1.485, 10.329, 10.561], [2.529, 9.743, 5.494], [4.1, 5.052, 9.607], [0.84, 8.974, 7.297], [9.66, 7.362, 8.777], [9.82, 1.981, 7.825], [0.315, 0.647, 5.806], [0.977, 8.94, 9.887], [5.934, 2.507, 5.399], [5.158, 8.145, 8.164], [6.78, 0.22, 11.546], [3.444, 10.238, 16.795], [3.127, 1.36, 8.81], [6.014, 1.24, 12.512], [5.305, 6.587, 7.782], [1.085, 9.025, 13.338], [7.894, 6.068, 7.301], [7.072, 5.44, 12.315], [7.062, 10.428, 5.354], [6.446, 3.044, 9.405], [6.581, 5.103, 5.242], [7.075, 1.338, 7.552], [5.059, 8.904, 5.116], [7.426, 7.683, 5.281], [5.305, 8.372, 9.724], [4.266, 7.296, 11.852], [6.413, 0.478, 9.984], [7.861, 3.538, 10.044], [0.003, 4.905, 5.829], [1.467, 10.311, 6.579], [2.9, 5.617, 5.623], [6.392, 8.9, 7.422], [5.436, 4.038, 5.707], [3.929, 3.305, 11.628], [6.743, 6.649, 11.273], [8.741, 2.175, 10.085], [0.161, 3.307, 5.676], [8.515, 2.015, 5.503], [7.446, 4.044, 11.546], [1.354, 10.112, 12.151], [0.523, 1.06, 10.128], [2.745, 2.849, 9.317], [5.553, 2.812, 15.941], [6.102, 1.558, 8.803], [7.073, 1.446, 5.933], [10.377, 5.223, 7.428], [4.625, 1.343, 8.131], [3.629, 8.592, 5.787], [8.654, 4.814, 9.412], [6.535, 8.962, 5.783], [9.963, 1.967, 6.205], [4.356, 5.309, 8.047], [1.83, 4.837, 10.939], [9.2, 5.596, 5.108], [3.132, 4.002, 10.419], [2.967, 0.294, 10.059], [5.594, 7.814, 11.197], [9.382, 10.092, 8.816], [1.372, 5.433, 5.155], [4.016, 4.548, 5.036], [2.956, 5.472, 7.248], [5.168, 4.098, 7.322], [2.117, 0.875, 7.652], [1.856, 7.639, 13.022], [3.246, 7.139, 5.215], [9.157, 5.873, 8.281], [8.309, 0.09, 11.99], [3.86, 7.698, 22.641], [0.327, 5.484, 13.755], [0.362, 10.512, 22.596], [5.321, 0.281, 18.403], [3.842, 6.586, 18.562], [0.362, 3.892, 21.106], [3.862, 9.144, 21.119], [8.706, 7.1, 18.058], [5.614, 5.307, 20.625], [3.013, 0.616, 15.141], [7.37, 9.82, 18.824], [9.391, 4.49, 16.551], [3.861, 3.891, 21.108], [3.211, 7.009, 15.713], [5.858, 4.973, 13.311], [5.613, 10.557, 20.635], [0.361, 5.258, 22.581], [7.359, 10.512, 22.596], [7.364, 5.259, 22.581], [2.112, 5.306, 20.625], [2.021, 8.432, 17.568], [5.699, 1.79, 17.165], [2.145, 10.266, 18.53], [7.359, 2.454, 22.637], [9.287, 9.499, 16.944], [7.359, 7.699, 22.64], [9.607, 1.571, 14.63], [5.61, 6.554, 22.211], [7.492, 8.429, 16.913], [3.859, 2.452, 22.639], [0.362, 9.146, 21.122], [0.076, 7.94, 17.504], [8.768, 2.728, 15.896], [2.112, 2.777, 20.824], [9.112, 8.031, 20.83], [7.361, 9.145, 21.12], [9.11, 10.558, 20.64], [5.443, 5.185, 18.373], [5.61, 8.031, 20.828], [2.11, 10.558, 20.637], [9.11, 6.552, 22.211], [9.11, 1.31, 22.22], [2.111, 6.554, 22.211], [0.716, 1.217, 18.315], [9.286, 5.159, 18.447], [0.361, 2.454, 22.636], [9.267, 0.298, 18.523], [5.61, 1.306, 22.218], [9.998, 8.587, 13.522], [1.778, 5.642, 15.383], [3.991, 9.29, 19.041], [3.458, 1.373, 18.716], [2.17, 2.105, 16.214], [5.673, 9.333, 16.995], [8.528, 1.818, 17.577], [9.11, 2.779, 20.826], [3.865, 10.51, 22.593], [8.166, 7.156, 15.502], [3.862, 5.258, 22.582], [2.078, 4.699, 17.095], [0.267, 9.351, 19.071], [0.411, 3.862, 19.006], [4.037, 8.072, 17.194], [9.112, 5.306, 20.624], [5.609, 2.778, 20.825], [7.36, 3.893, 21.107], [2.112, 8.032, 20.829], [3.744, 4.052, 18.975], [2.081, 2.796, 18.052], [2.111, 1.309, 22.219], [4.516, 2.256, 14.786], [0.361, 7.698, 22.64], [7.327, 4.472, 18.874], [6.02, 6.784, 17.178], [5.702, 7.509, 14.438], [4.145, 9.682, 14.13], [5.272, 2.997, 12.946], [2.959, 5.36, 13.761], [1.648, 5.702, 12.478], [6.959, 3.045, 15.117], [6.619, 5.911, 15.115], [5.905, 9.335, 14.03], [1.476, 9.91, 14.639], [0.38, 7.042, 15.74], [5.306, 4.344, 16.482], [8.96, 10.414, 13.836], [9.566, 6.831, 14.274], [2.243, 5.664, 18.761], [7.405, 9.781, 14.916], [0.537, 6.39, 18.669], [8.149, 5.889, 13.416], [3.816, 7.307, 13.731]]}, "run_times": ["melt and quench of 2 cells with the learned potential PET-MAD, 64 runs (164 atoms): 2,582 to 6,351 s each on 4 vCPUs (AMD EPYC, Intel Xeon).", "r²SCAN relaxation, 127 runs (164 atoms): 113 to 1,102 s each on 16 vCPUs (AMD EPYC, Intel Xeon).", "HSE06 single point, 4 runs (164 atoms): 692 to 893 s each on 16 vCPUs (AMD EPYC, Intel Xeon)."]}